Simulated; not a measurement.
{"material": "Ta on ZnO(0001)", "family": "contacts to zinc oxide and gallium oxide", "design": {"semiconductor": "ZnO", "face": "(0001)", "contact": "Ta"}, "name": "Ta on ZnO(0001)", "semiconductor": "ZnO", "semiconductor_face": "(0001)", "contact": "Ta", "contact_structure": "bcc", "contact_space_group": "Im-3m", "spin": "none, so any magnetic order is left out", "terminating_element": null, "segregated_element": null, "method": "Periodic cells of alternating semiconductor and contact, each with two interfaces and its own orientation of the contact, which takes the strain. The learned potential PET-MAD chose each cell's endings and arrangement. Our DFT code then relaxed all but the semiconductor's middle in r²SCAN (PAW, 480 eV). A barrier joins r²SCAN's Fermi level to the bulk's HSE06 band edges through the electrostatic potential in that middle, with spin–orbit coupling in the valence edge. It is the named face's, and the interface energy is the mean of that face's and the opposite one's. The interface energy is against the bulk semiconductor and the strained contact, whose strain energy is the learned potential's, at the chemical potentials given, which are in the middle of any range that is left free, and against the pure element for any added atoms. That with no reservoir has each cell at the potentials that favour it least, of those that the two crystals allow. A relaxation has settled once its forces are under 0.12 eV/Å and the next step promises under 0.03 eV, or once they are under 0.35 eV/Å and two steps have gained under 0.03 eV.", "check_against_measurements": {"summary": "This method failed its comparison with measurements on such contacts. Against published electron barriers of 28 contacts on ZnO and β-Ga₂O₃, it was 0.57 eV off (root mean square), and 0.28 eV too low on average. The difference between two contacts was 0.75 eV off, which is worse than the 0.25 eV of predicting none, as it makes barriers vary with the metal far more than measured ones do. Compounds and interface energies are unchecked. That comparison came before the search was made to favour stoichiometric faces, and a rerun of most of its cases was still worse than predicting none. The calculated gaps of ZnO and β-Ga₂O₃ are only 2.50 and 4.19 eV, against a measured 3.35 (as quoted in Allen's thesis, University of Canterbury, 2008) and 4.88 (as quoted by Mock et al., Physical Review B 96, 245205, 2017), so hole barriers are probably too low. So these values are this method's, and aren't known to be a real contact's.", "properties": {}}, "notes": ["on this polar face the barrier is rough, as the potential's slope in the semiconductor's middle is followed in a straight line to the face", "every interface is clean and at 0 K; the search lets the outer 3 to 4 Å of each crystal mix, which for a reactive metal can take up most or all of the contact, as that may be only 11 Å thick", "the search is short and can miss the lowest arrangement, and the barriers have no image lowering or band bending", "the k-mesh is shifted to leave out the zone's centre, so states at a band's very edge aren't sampled; a negative barrier means that the Fermi level lies in the band, and its size is rough", "VASP supplied the band edges' small steps from the k-mesh to the true extrema, and the spin–orbit shift", "in choosing the cells, any more or less O than a stoichiometric face has was priced at whichever end of the semiconductor's range of chemical potentials favours it least", "the search could add or remove outer atoms, so the element that meets the contact needn't be the one that usually ends this face"], "caution": "Some of these results are doubtful; see the notes after them.", "electron_barrier_eV": -0.61, "hole_barrier_eV": 3.11, "hse06_band_gap_eV": 2.5, "interface_energy_J_per_m2": -3.15, "interface_energy_with_no_reservoir_J_per_m2": -0.62, "values_are": "means over the cells", "cells_without_a_result": 0, "barrier_standard_error_eV": 0.21, "barrier_standard_error_is": "from these cells' scatter", "chemical_potentials_against_the_elements_eV": {"Zn": -1.64, "O": -1.64, "Ta": 0.0}, "cells": [{"contact_face": "(211)", "contact_strains_percent": [4.0, -2.0], "area_angstrom2": 27.3, "formula": "O30Ta20Zn24", "electron_barrier_eV": -0.82, "hole_barrier_eV": 3.32, "interface_energy_J_per_m2": -3.47, "rough_electron_barrier_at_the_opposite_face_eV": 0.17, "depth_of_the_deepest_atom_whose_bonding_differs_from_the_bulks_angstrom": 5.5, "k_mesh": [6, 6, 1], "largest_force_eV_per_angstrom": 0.073, "relaxation_settled": true, "thickest_mixed_layer_angstrom": 1.5, "contact_atoms": 20, "contact_atoms_over_3.6_angstrom_from_the_semiconductors": 8, "structure_from_the_learned_potential": {"lattice_angstrom": [[0.0, 5.61, 0.0], [-4.858, -2.805, 0.0], [-0.164, 0.843, 36.584]], "species": ["Ta", "Ta", "Ta", "Ta", "O", "O", "O", "Ta", "O", "O", "Zn", "Zn", "Zn", "O", "O", "O", "Zn", "Zn", "Zn", "O", "O", "O", "Zn", "Zn", "Zn", "O", "O", "O", "Zn", "Zn", "Zn", "O", "O", "O", "Zn", "Zn", "Zn", "O", "O", "O", "Zn", "Zn", "Zn", "O", "O", "O", "Zn", "Zn", "Zn", "Zn", "Zn", "Zn", "O", "O", "O", "Ta", "O", "O", "O", "O", "Ta", "Ta", "Ta", "Ta", "Ta", "Ta", "Ta", "Ta", "Ta", "Ta", "Ta", "Ta", "Ta", "Ta"], "cartesian_positions_angstrom": [[-2.24, -0.394, -15.138], [-4.729, -1.876, -14.94], [-2.058, 2.91, -13.447], [-4.08, 0.754, -13.397], [-4.086, 2.745, -13.19], [-2.672, -0.778, -13.064], [-0.353, 1.942, -13.051], [-1.036, 0.113, -12.278], [-2.518, 1.455, -11.922], [0.024, 0.406, -10.646], [-3.714, 1.579, -10.212], [-4.563, -0.617, -10.02], [-1.757, 4.473, -10.005], [-3.23, 1.887, -8.294], [-1.627, 4.656, -8.092], [-4.848, -0.918, -8.07], [-4.834, 2.809, -7.533], [-1.645, 2.764, -7.492], [-3.227, 0.054, -7.479], [-3.234, 0.013, -5.53], [0.006, -0.005, -5.563], [-1.629, 2.801, -5.537], [-0.0, 1.864, -4.905], [-1.612, 4.675, -4.902], [-3.246, 1.877, -4.883], [0.0, 1.87, -2.929], [-1.619, 4.675, -2.929], [-3.239, 1.87, -2.929], [-3.239, 0.0, -2.296], [0.0, 0.0, -2.296], [-1.619, 2.805, -2.296], [-3.239, 0.0, -0.316], [0.0, 0.0, -0.316], [-1.619, 2.805, -0.316], [0.0, 1.87, 0.316], [-1.619, 4.675, 0.316], [-3.239, 1.87, 0.316], [0.0, 1.87, 2.296], [-1.619, 4.675, 2.296], [-3.239, 1.87, 2.296], [-3.239, 0.0, 2.929], [0.0, 0.0, 2.929], [-1.619, 2.805, 2.929], [-3.197, 0.006, 4.91], [-0.036, 0.023, 4.913], [-1.648, 2.772, 4.928], [0.014, 1.895, 5.509], [-1.611, 4.646, 5.624], [-3.294, 1.871, 5.612], [-1.327, 3.776, 7.973], [-3.774, 2.227, 8.047], [-3.679, -0.758, 7.908], [-0.599, 2.206, 8.96], [-2.863, 0.678, 9.054], [-0.416, 5.066, 9.445], [-1.357, 0.949, 10.101], [-0.842, 2.627, 11.589], [-3.01, 1.36, 11.59], [-4.499, -2.108, 11.621], [-1.937, -0.642, 11.65], [-0.068, 4.397, 12.132], [-2.629, 3.208, 12.268], [-0.098, 1.748, 13.452], [-2.517, 0.351, 13.456], [-4.49, 2.018, 14.863], [-2.06, 3.412, 14.911], [-1.623, 0.857, 16.217], [-4.062, -0.535, 16.233], [-1.226, 3.912, 17.574], [-3.651, 2.494, 17.576], [-0.816, 1.341, 18.905], [-3.254, -0.078, 18.887], [-0.325, 4.417, 20.314], [-2.75, 3.028, 20.322]]}, "structure_relaxed_in_r2scan": {"lattice_angstrom": [[0.0, 5.61, 0.0], [-4.858, -2.805, 0.0], [-0.093, 0.714, 36.41]], "species": ["Ta", "Ta", "Ta", "Ta", "O", "O", "O", "Ta", "O", "O", "Zn", "Zn", "Zn", "O", "O", "O", "Zn", "Zn", "Zn", "O", "O", "O", "Zn", "Zn", "Zn", "O", "O", "O", "Zn", "Zn", "Zn", "O", "O", "O", "Zn", "Zn", "Zn", "O", "O", "O", "Zn", "Zn", "Zn", "O", "O", "O", "Zn", "Zn", "Zn", "Zn", "Zn", "Zn", "O", "O", "O", "Ta", "O", "O", "O", "O", "Ta", "Ta", "Ta", "Ta", "Ta", "Ta", "Ta", "Ta", "Ta", "Ta", "Ta", "Ta", "Ta", "Ta"], "cartesian_positions_angstrom": [[-2.266, -0.258, -15.137], [-4.82, -1.694, -14.912], [-2.16, 3.158, -13.264], [-4.216, 0.966, -13.516], [-4.183, 2.935, -13.164], [-2.801, -0.549, -13.112], [-0.443, 2.173, -12.956], [-1.15, 0.276, -12.278], [-2.658, 1.576, -11.927], [-0.114, 0.353, -10.624], [-3.767, 1.546, -10.161], [-4.495, -0.693, -9.971], [-1.667, 4.336, -10.096], [-3.204, 1.846, -8.251], [-1.6, 4.6, -8.152], [-4.812, -0.997, -8.021], [-4.827, 2.734, -7.52], [-1.603, 2.729, -7.511], [-3.184, -0.009, -7.501], [-3.212, -0.018, -5.534], [0.016, -0.042, -5.54], [-1.61, 2.772, -5.536], [0.02, 1.837, -4.922], [-1.602, 4.64, -4.904], [-3.224, 1.845, -4.895], [0.0, 1.87, -2.929], [-1.619, 4.675, -2.929], [-3.239, 1.87, -2.929], [-3.239, 0.0, -2.296], [0.0, 0.0, -2.296], [-1.619, 2.805, -2.296], [-3.239, 0.0, -0.316], [0.0, 0.0, -0.316], [-1.619, 2.805, -0.316], [0.0, 1.87, 0.316], [-1.619, 4.675, 0.316], [-3.239, 1.87, 0.316], [0.0, 1.87, 2.296], [-1.619, 4.675, 2.296], [-3.239, 1.87, 2.296], [-3.239, 0.0, 2.929], [0.0, 0.0, 2.929], [-1.619, 2.805, 2.929], [-3.276, -0.041, 4.962], [-0.106, -0.013, 4.894], [-1.763, 2.762, 4.928], [-0.097, 1.87, 5.256], [-1.662, 4.629, 5.712], [-3.395, 1.838, 5.705], [-0.898, 3.782, 7.939], [-3.516, 2.174, 8.133], [-3.189, -1.004, 8.194], [-0.229, 2.082, 8.728], [-2.554, 0.663, 8.976], [-0.167, 5.034, 9.575], [-1.092, 1.028, 10.064], [-0.674, 2.766, 11.353], [-2.807, 1.51, 11.41], [-4.297, -1.974, 11.541], [-1.744, -0.51, 11.56], [0.137, 4.494, 11.976], [-2.424, 3.317, 12.151], [0.096, 1.873, 13.373], [-2.37, 0.458, 13.385], [-4.371, 2.119, 14.76], [-1.924, 3.487, 14.799], [-1.523, 0.932, 16.085], [-3.963, -0.478, 16.093], [-1.15, 3.957, 17.465], [-3.575, 2.547, 17.453], [-0.8, 1.366, 18.766], [-3.249, -0.046, 18.736], [-0.339, 4.436, 20.154], [-2.776, 3.039, 20.184]]}}, {"contact_face": "(110)", "contact_strains_percent": [6.1, -5.0], "area_angstrom2": 54.5, "formula": "O57Ta40Zn48", "electron_barrier_eV": -0.4, "hole_barrier_eV": 2.9, "interface_energy_J_per_m2": -2.82, "rough_electron_barrier_at_the_opposite_face_eV": -0.22, "k_mesh": [6, 4, 1], "largest_force_eV_per_angstrom": 0.083, "relaxation_settled": true, "thickest_mixed_layer_angstrom": 0.3, "contact_atoms": 40, "contact_atoms_over_3.6_angstrom_from_the_semiconductors": 18, "structure_from_the_learned_potential": {"lattice_angstrom": [[0.0, 5.61, 0.0], [-9.716, 0.0, 0.0], [-3.329, -0.862, 35.513]], "species": ["Ta", "Ta", "Ta", "Ta", "Ta", "Ta", "Ta", "O", "O", "Ta", "Ta", "Ta", "Ta", "Ta", "Ta", "O", "O", "O", "O", "O", "Zn", "Zn", "Zn", "Zn", "Zn", "Zn", "O", "O", "O", "O", "O", "O", "Zn", "Zn", "Zn", "Zn", "Zn", "Zn", "O", "O", "O", "O", "O", "O", "Zn", "Zn", "Zn", "Zn", "Zn", "Zn", "O", "O", "O", "O", "O", "O", "Zn", "Zn", "Zn", "Zn", "Zn", "Zn", "O", "O", "O", "O", "O", "O", "Zn", "Zn", "Zn", "Zn", "Zn", "Zn", "O", "O", "O", "O", "O", "O", "Zn", "Zn", "Zn", "Zn", "Zn", "Zn", "O", "O", "O", "O", "O", "O", "Zn", "Zn", "Zn", "Zn", "Zn", "Zn", "O", "O", "O", "O", "O", "O", "Zn", "Zn", "Zn", "Zn", "Zn", "Zn", "O", "O", "O", "O", "O", "O", "Ta", "Ta", "Ta", "Ta", "Ta", "Ta", "O", "O", "Ta", "Ta", "Ta", "Ta", "Ta", "Ta", "Ta", "Ta", "Ta", "Ta", "Ta", "Ta", "Ta", "Ta", "Ta", "Ta", "Ta", "Ta", "Ta", "Ta", "Ta"], "cartesian_positions_angstrom": [[-7.084, 3.512, -14.967], [-1.532, 5.027, -14.889], [-4.302, 4.281, -14.893], [-5.692, 1.094, -14.895], [-2.897, 1.838, -14.834], [-8.49, 0.286, -14.844], [-0.12, 2.673, -14.833], [-0.11, 2.57, -12.762], [-8.448, 0.424, -12.75], [-4.786, 2.616, -12.655], [-6.577, 5.131, -12.665], [-3.533, 0.085, -12.559], [-1.975, 3.35, -12.53], [-7.767, 2.397, -12.524], [-0.81, 0.569, -12.402], [-6.278, 3.36, -11.518], [-3.698, 3.895, -11.354], [-4.465, 1.197, -11.006], [-6.838, 5.618, -10.632], [-8.383, 2.697, -10.537], [-2.687, 1.771, -10.223], [-1.347, 4.839, -10.163], [-5.019, 4.941, -10.103], [-8.531, 4.694, -10.088], [-6.65, 1.846, -9.976], [-0.167, 1.617, -9.939], [-3.19, 1.875, -8.314], [-1.654, 4.674, -8.232], [-4.869, 4.691, -8.225], [-8.138, 4.658, -8.125], [-6.433, 1.879, -8.099], [-0.008, 1.851, -8.026], [-4.775, 2.808, -7.558], [-3.246, 0.032, -7.552], [-1.64, 2.829, -7.502], [-8.094, 2.806, -7.465], [-6.517, 5.581, -7.494], [-0.034, 5.571, -7.438], [-6.472, -0.003, -5.546], [-8.086, 2.802, -5.514], [-3.248, 0.009, -5.597], [-4.836, 2.811, -5.597], [-0.015, -0.008, -5.501], [-1.634, 2.814, -5.552], [-8.094, 4.676, -4.882], [-0.006, 1.879, -4.892], [-4.853, 4.669, -4.898], [-6.453, 1.873, -4.899], [-1.648, 4.676, -4.884], [-3.243, 1.865, -4.89], [-8.097, 4.675, -2.929], [0.0, 1.87, -2.929], [-4.858, 4.675, -2.929], [-6.478, 1.87, -2.929], [-1.619, 4.675, -2.929], [-3.239, 1.87, -2.929], [-6.478, 0.0, -2.296], [-8.097, 2.805, -2.296], [-3.239, 0.0, -2.296], [-4.858, 2.805, -2.296], [0.0, 0.0, -2.296], [-1.619, 2.805, -2.296], [-6.478, 0.0, -0.316], [-8.097, 2.805, -0.316], [-3.239, 0.0, -0.316], [-4.858, 2.805, -0.316], [0.0, 0.0, -0.316], [-1.619, 2.805, -0.316], [-8.097, 4.675, 0.316], [0.0, 1.87, 0.316], [-4.858, 4.675, 0.316], [-6.478, 1.87, 0.316], [-1.619, 4.675, 0.316], [-3.239, 1.87, 0.316], [-8.097, 4.675, 2.296], [0.0, 1.87, 2.296], [-4.858, 4.675, 2.296], [-6.478, 1.87, 2.296], [-1.619, 4.675, 2.296], [-3.239, 1.87, 2.296], [-6.478, 0.0, 2.929], [-8.097, 2.805, 2.929], [-3.239, 0.0, 2.929], [-4.858, 2.805, 2.929], [0.0, 0.0, 2.929], [-1.619, 2.805, 2.929], [-6.471, -0.006, 4.924], [-8.098, 2.8, 4.926], [-3.236, -0.007, 4.928], [-4.863, 2.795, 4.916], [0.0, 0.013, 4.934], [-1.63, 2.82, 4.932], [-8.095, 4.673, 5.498], [-0.012, 1.886, 5.512], [-4.855, 4.658, 5.505], [-6.476, 1.863, 5.506], [-1.615, 4.686, 5.531], [-3.247, 1.864, 5.506], [-3.266, 1.846, 7.505], [-4.855, 4.62, 7.509], [-6.474, 1.845, 7.515], [-8.084, 4.665, 7.504], [-0.027, 1.935, 7.533], [-1.597, 4.722, 7.562], [-8.073, 2.797, 8.066], [-6.454, 5.588, 8.064], [-9.68, 0.043, 8.072], [-3.272, 5.597, 8.088], [-1.674, 2.824, 8.094], [-4.866, 2.772, 8.144], [-9.071, 0.414, 9.946], [-2.203, 2.987, 10.015], [-6.361, 5.57, 10.09], [-3.535, 5.559, 10.108], [-4.967, 2.708, 10.182], [-7.813, 2.872, 10.134], [-7.97, 4.762, 11.073], [-9.413, 1.968, 11.119], [-2.104, 4.576, 11.173], [-3.418, 1.841, 11.288], [-6.424, 1.72, 11.365], [-4.992, 4.538, 11.385], [-0.153, 3.98, 11.375], [-1.485, 0.936, 11.442], [-9.737, 4.139, 13.505], [-1.42, 1.02, 13.529], [-8.348, 1.752, 13.587], [-6.961, 5.057, 13.632], [-2.846, 3.476, 13.6], [-4.213, 0.324, 13.659], [-5.562, 2.735, 13.723], [-2.089, 5.03, 15.952], [-0.712, 2.621, 15.924], [-9.058, 0.198, 15.929], [-4.869, 4.254, 15.995], [-3.473, 1.833, 15.976], [-7.67, 3.426, 15.968], [-6.28, 1.025, 15.998], [-2.793, 3.432, 18.296], [-1.411, 1.032, 18.272], [-9.733, 4.244, 18.259], [-5.56, 2.6, 18.313], [-4.172, 0.21, 18.319], [-8.337, 1.815, 18.29], [-6.948, 5.017, 18.317]]}, "structure_relaxed_in_r2scan": {"lattice_angstrom": [[0.0, 5.61, 0.0], [-9.716, 0.0, 0.0], [-3.325, -0.901, 35.611]], "species": ["Ta", "Ta", "Ta", "Ta", "Ta", "Ta", "Ta", "O", "O", "Ta", "Ta", "Ta", "Ta", "Ta", "Ta", "O", "O", "O", "O", "O", "Zn", "Zn", "Zn", "Zn", "Zn", "Zn", "O", "O", "O", "O", "O", "O", "Zn", "Zn", "Zn", "Zn", "Zn", "Zn", "O", "O", "O", "O", "O", "O", "Zn", "Zn", "Zn", "Zn", "Zn", "Zn", "O", "O", "O", "O", "O", "O", "Zn", "Zn", "Zn", "Zn", "Zn", "Zn", "O", "O", "O", "O", "O", "O", "Zn", "Zn", "Zn", "Zn", "Zn", "Zn", "O", "O", "O", "O", "O", "O", "Zn", "Zn", "Zn", "Zn", "Zn", "Zn", "O", "O", "O", "O", "O", "O", "Zn", "Zn", "Zn", "Zn", "Zn", "Zn", "O", "O", "O", "O", "O", "O", "Zn", "Zn", "Zn", "Zn", "Zn", "Zn", "O", "O", "O", "O", "O", "O", "Ta", "Ta", "Ta", "Ta", "Ta", "Ta", "O", "O", "Ta", "Ta", "Ta", "Ta", "Ta", "Ta", "Ta", "Ta", "Ta", "Ta", "Ta", "Ta", "Ta", "Ta", "Ta", "Ta", "Ta", "Ta", "Ta", "Ta", "Ta"], "cartesian_positions_angstrom": [[-7.066, 3.508, -14.96], [-1.54, 5.032, -14.913], [-4.293, 4.27, -14.896], [-5.684, 1.075, -14.836], [-2.902, 1.832, -14.816], [-8.508, 0.257, -14.802], [-0.13, 2.68, -14.775], [-0.13, 2.537, -12.714], [-8.438, 0.39, -12.695], [-4.8, 2.656, -12.652], [-6.541, 5.105, -12.685], [-3.586, 0.092, -12.554], [-1.995, 3.382, -12.528], [-7.827, 2.353, -12.506], [-0.818, 0.534, -12.417], [-6.322, 3.295, -11.493], [-3.731, 3.885, -11.33], [-4.473, 1.214, -10.939], [-6.841, 5.616, -10.625], [-8.413, 2.713, -10.518], [-2.661, 1.772, -10.25], [-1.341, 4.814, -10.162], [-5.019, 4.983, -10.103], [-8.527, 4.697, -10.07], [-6.616, 1.863, -9.989], [-0.172, 1.581, -9.933], [-3.188, 1.87, -8.283], [-1.646, 4.672, -8.188], [-4.864, 4.693, -8.218], [-8.131, 4.664, -8.086], [-6.438, 1.882, -8.092], [-0.004, 1.848, -7.991], [-4.772, 2.808, -7.58], [-3.236, 0.034, -7.557], [-1.638, 2.824, -7.508], [-8.094, 2.806, -7.473], [-6.509, 5.588, -7.501], [-0.038, 5.571, -7.433], [-6.468, -0.002, -5.535], [-8.082, 2.8, -5.5], [-3.248, 0.007, -5.58], [-4.836, 2.811, -5.592], [-0.013, -0.012, -5.479], [-1.632, 2.811, -5.533], [-8.09, 4.674, -4.895], [-0.004, 1.878, -4.906], [-4.851, 4.667, -4.911], [-6.448, 1.875, -4.912], [-1.647, 4.674, -4.896], [-3.242, 1.866, -4.904], [-8.097, 4.675, -2.929], [0.0, 1.87, -2.929], [-4.858, 4.675, -2.929], [-6.478, 1.87, -2.929], [-1.619, 4.675, -2.929], [-3.239, 1.87, -2.929], [-6.478, 0.0, -2.296], [-8.097, 2.805, -2.296], [-3.239, 0.0, -2.296], [-4.858, 2.805, -2.296], [0.0, 0.0, -2.296], [-1.619, 2.805, -2.296], [-6.478, 0.0, -0.316], [-8.097, 2.805, -0.316], [-3.239, 0.0, -0.316], [-4.858, 2.805, -0.316], [0.0, 0.0, -0.316], [-1.619, 2.805, -0.316], [-8.097, 4.675, 0.316], [0.0, 1.87, 0.316], [-4.858, 4.675, 0.316], [-6.478, 1.87, 0.316], [-1.619, 4.675, 0.316], [-3.239, 1.87, 0.316], [-8.097, 4.675, 2.296], [0.0, 1.87, 2.296], [-4.858, 4.675, 2.296], [-6.478, 1.87, 2.296], [-1.619, 4.675, 2.296], [-3.239, 1.87, 2.296], [-6.478, 0.0, 2.929], [-8.097, 2.805, 2.929], [-3.239, 0.0, 2.929], [-4.858, 2.805, 2.929], [0.0, 0.0, 2.929], [-1.619, 2.805, 2.929], [-6.474, 0.006, 4.91], [-8.096, 2.811, 4.907], [-3.242, -0.002, 4.914], [-4.87, 2.803, 4.904], [-0.0, 0.019, 4.918], [-1.637, 2.828, 4.916], [-8.093, 4.681, 5.522], [-0.01, 1.899, 5.518], [-4.863, 4.666, 5.528], [-6.482, 1.872, 5.538], [-1.617, 4.696, 5.547], [-3.254, 1.871, 5.519], [-3.274, 1.86, 7.499], [-4.869, 4.635, 7.511], [-6.488, 1.865, 7.526], [-8.082, 4.683, 7.501], [-0.03, 1.963, 7.501], [-1.599, 4.742, 7.553], [-8.091, 2.819, 8.138], [-6.465, 5.608, 8.13], [-9.68, 0.071, 8.093], [-3.278, 5.61, 8.126], [-1.675, 2.838, 8.101], [-4.871, 2.785, 8.179], [-9.099, 0.484, 9.922], [-2.081, 2.913, 10.034], [-6.342, 5.601, 10.122], [-3.506, 5.538, 10.102], [-4.915, 2.693, 10.182], [-7.896, 2.932, 10.144], [-7.97, 4.88, 11.147], [-9.527, 1.995, 11.136], [-2.087, 4.523, 11.192], [-3.405, 1.787, 11.329], [-6.488, 1.833, 11.367], [-4.997, 4.512, 11.38], [-0.12, 4.027, 11.386], [-1.496, 0.845, 11.44], [-9.682, 4.089, 13.539], [-1.404, 0.952, 13.557], [-8.285, 1.665, 13.563], [-6.908, 4.946, 13.653], [-2.795, 3.393, 13.626], [-4.168, 0.237, 13.657], [-5.495, 2.654, 13.752], [-2.05, 4.96, 15.979], [-0.682, 2.551, 15.981], [-9.035, 0.12, 15.963], [-4.868, 4.212, 16.018], [-3.458, 1.787, 16.012], [-7.651, 3.353, 16.002], [-6.262, 0.999, 16.062], [-2.756, 3.393, 18.373], [-1.422, 0.972, 18.369], [-9.706, 4.194, 18.347], [-5.552, 2.568, 18.377], [-4.163, 0.164, 18.397], [-8.334, 1.758, 18.372], [-6.931, 4.97, 18.383]]}}], "notes_on_the_results": {"notes": ["in cells 1 and 2 one or more of the contact's atoms have at least four O neighbours, as in their oxide, which the mixed layer's thickness can miss; the barrier is that of this reacted interface", "in cells 1 and 2 the two interfaces together hold much more O than the semiconductor's formula gives, as the search could add and remove atoms; a real contact with less O to draw on could have another barrier", "at electron barriers under 0.37 eV the Fermi level is inside r²SCAN's own conduction band, whose electrons may hold the barrier up", "a negative interface energy may mean that the two crystals gain by reacting, or may come from where a free chemical potential was put in its range. The barrier is that of the arrangements found, and another search could give a different one", "the search could add or remove atoms at the chemical potentials given, as if from a reservoir, and the interface energy includes what that gained; had the two crystals been their only source, with pure elements left over, the same cells would give −0.62 J/m², or less if those elements reacted in turn"]}, "run_times": ["structure search with the learned potential PET-MAD, 3 runs (74 to 145 atoms): 256 to 657 s each on 16 vCPUs (AMD EPYC, Intel Xeon).", "r²SCAN relaxation in our DFT code, 2 runs (74 to 145 atoms): 231 to 384 s each on 16 vCPUs (AMD EPYC, Intel Xeon).", "r²SCAN single point in our DFT code (74 atoms): 217 s on 16 vCPUs (AMD EPYC).", "r²SCAN single point in our DFT code (145 atoms): 298 s on 16 vCPUs (AMD EPYC)."]}